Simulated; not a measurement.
{"step": "SiI2N(CH3)2* → SiIN(CH3)2* + I*", "face": "NbSi₂(10-12)", "about": "Part of a network of reactions for the thermal atomic layer deposition of NbSi2 on itself. The slab was cut from the crystal at rev-vdW-DF2's lattice (a = 4.810, c = 6.607 Å), and is 7.6 Å thick, with its lowest 52% of atoms held and Si outermost. In rev-vdW-DF2 it had the lowest surface energy, by only 1 to 3%, of 24 endings of 6 low-index faces that aren't polar, each in its smallest cell, at chemical potentials midway between those of the film's equilibria with its two neighbouring solids. In rev-vdW-DF2's tests of this slab with Cl, CO and an adatom, a finer k-mesh than the energies' moved an energy of adsorption by up to 0.006 eV (0.5%), a wider cell (where the site was the same) by 0.01 eV (1.0%), and more held layers by 0.03 eV (2.5%), where the percentages are of those energies' mean size.", "method": "Plane-wave PAW DFT in our DFT code. rev-vdW-DF2 made the structures and vibrations, from starts that learned potentials proposed, and r²SCAN+rVV10, optB88-vdW and RPBE are single points on those structures. optB88-vdW is close kin to rev-vdW-DF2, so their agreement shows little, and RPBE has no dispersion, so it binds large fragments too weakly. A star marks what is adsorbed. Each fragment is alone in its cell on a clean face, where a film that grows is crowded and rough. Energies are electronic, with no zero-point energy unless they say so. The slab is Nb27Si60, with its lowest 45 atoms held, in a cell of 1.53 nm² by 25 Å, with a dipole correction. Its k-mesh is 2×2 shifted for structures and 3×3 shifted for energies, which are extrapolated from a Gaussian smearing of 0.2 eV. Each energy had a search for lower electronic states. rev-vdW-DF2's also tested for a magnet, and the other methods have spin only where it found one. Wavenumbers are with the slab held still, so by the reduced mass the stretch of a bond to one of its atoms is too low, by up to about half where that atom is much the lighter. Reactants and products are each at their lowest found, and apart, from runs that aren't among those timed here. Atoms count as bonded within 1.22 times the sum of their covalent radii plus 0.1 Å, and hollows of different stacking aren't told apart.", "search": "The learned potential PET-MAD began 18 scans and 40 guesses with the bonds half made, and refined the lowest, which it also tried at 24 other places. Another learned potential climbed from 32 copies of the lowest tops. DFT tried 3 of the lowest paths, and a lower one may exist. Moves between sites and conformers are taken to be faster than the step. One calculator jumped between all these structures, which is the likely cause of any warning on its trajectory's energy.", "known_errors": ["Against 15 barriers of small molecules on Ru, Rh, Ir and NiAl, derived from measurements (three are those of functionals that match molecular beams, one of them RPBE), the mean absolute error was 0.41 eV (46% of the mean size) in rev-vdW-DF2, 0.50 (55%) in r²SCAN+rVV10, 0.35 (39%) in optB88-vdW and 0.16 (18%) in RPBE. On average rev-vdW-DF2 put the 7 from the gas 0.56 eV (77%) too low, the 5 splittings on the surface 0.29 eV (31%) too low and the 3 recombinations 0.28 eV (22%) too high. In rev-vdW-DF2, 29 differences between them of over 0.2 eV (0.87 on average) were 58% off, and 86% had the right sign. So rev-vdW-DF2 missed our pass mark (0.2 eV and 25%, with differences under 50% off and 85% right in sign). RPBE met it. Trends between faces are barely tested. No measured case had a halogen, a precursor or a large ligand, or was on Mo or a silicide.", "A random 162 steps were searched again on PET-MAD alone, about three times as hard and from another seed. In rev-vdW-DF2 its top was over 0.1 eV lower (about 14% of a typical barrier) in 24, and that much higher in 11. Only 10 of the lower ones were converged saddles that lead to the products, and those were at most 0.5 eV lower.", "As a test of the program alone, VASP made r²SCAN+rVV10 single points on the same structures for 1099 steps of smaller fragments without spin. Its barriers differed from our DFT code's by a mean 0.004 eV (0.6% of their mean size), and by at most 0.03."], "outcome": "The top is a saddle that was converged on DFT's forces, with a negative curvature along its mode. DFT relaxations from its two sides gave the structures before and after it. Those could stop at 0.05 eV/Å, so either may be a shelf and no true minimum.", "top_above_the_reactants_eV": {"r²SCAN+rVV10": 0.32, "optB88-vdW": 0.25, "RPBE": 0.29}, "reaction_energy_eV": {"rev-vdW-DF2": -0.77, "r²SCAN+rVV10": -0.86, "optB88-vdW": -0.66, "RPBE": -0.69, "range": "0.20 eV, 27% of their mean size (0.20 eV without RPBE)", "signs": "agree"}, "rates": {"about": "By transition-state theory, at kT/h over the highest in free energy of the top and the two sides, with no tunnelling, diffusion or count of equivalent paths. Where two fragments meet, a constant is per site, and is to be multiplied by both coverages. The adsorbate's atoms vibrate harmonically on a rigid slab, with imaginary modes and those under 50 cm⁻¹ raised to that, which understates the entropy of what is loosely bound.", "°C": [200, 300, 400], "forward": {"rev-vdW-DF2_zero_point_change_to_the_top_eV": -0.01, "rev-vdW-DF2_prefactor_over_the_top_at_300_°C_per_s": "2.5e+12", "log10_rate_constant_per_s": {"rev-vdW-DF2": [9.9, 10.4, 10.7], "r²SCAN+rVV10": [9.1, 9.7, 10.1], "optB88-vdW": [9.9, 10.3, 10.7], "RPBE": [9.4, 10.0, 10.3], "range": [0.8, 0.7, 0.6], "range_without_RPBE": [0.8, 0.7, 0.6]}}, "backward": {"rev-vdW-DF2_zero_point_change_to_the_top_eV": -0.01, "rev-vdW-DF2_prefactor_over_the_top_at_300_°C_per_s": "3.3e+12", "log10_rate_constant_per_s": {"rev-vdW-DF2": [1.8, 3.7, 5.0], "r²SCAN+rVV10": [0.1, 2.3, 3.8], "optB88-vdW": [2.9, 4.6, 5.8], "RPBE": [2.2, 4.0, 5.3], "range": [2.8, 2.3, 2.0], "range_without_RPBE": [2.8, 2.3, 2.0]}}}, "in_rev-vdW-DF2": {"apart": {"SiI2N(CH3)2*": "N to 1 Si; Si to 1 Nb and 1 Si; I to 1 Nb", "SiIN(CH3)2*": "N to 1 Si; Si to 2 Nb and 1 Si", "I*": "I to 1 Nb and 1 Si"}, "along_the_path": {"before": {"eV_against_the_top_on_the_structures_mesh": -0.11, "parting_Si10–I12_Å": 2.68, "bonded": "N to 1 Si; Si to 1 Nb and 1 Si; I to 1 Nb"}, "top": {"eV_against_the_top_on_the_structures_mesh": 0.0, "parting_Si10–I12_Å": 3.24, "bonded": "N to 1 Si; Si to 1 Nb and 1 Si; I to 1 Nb and 1 Si"}, "after": {"eV_against_the_top_on_the_structures_mesh": -0.56, "parting_Si10–I12_Å": 5.22, "bonded": "N to 1 Si; Si to 2 Nb and 1 Si; I to 1 Nb and 1 Si"}}, "at_the_top": {"bonds_to_the_slab_Å": {"N5–Si(s)": [2.05], "Si10–Nb(s)": [2.47], "Si10–Si(s)": [2.69], "I12–Si(s)": [2.88], "I12–Nb(s)": [3.01]}, "own_bonds_Å": {"C1–N5": 1.48, "N5–C6": 1.48, "N5–Si10": 1.91, "Si10–I11": 2.51}, "bader_charge_e": -0.71, "bader_charges_e": {"C1": 0.28, "N5": -1.47, "C6": 0.28, "Si10": 0.9, "I11": -0.45, "I12": -0.41}, "work_function_eV": {"clean": 4.98, "with_it": 4.52}, "d_band_centre_of_the_bonded_atoms_when_clean_eV": 0.62, "largest_move_of_a_slab_atom_Å": 0.09, "wavenumbers_cm-1": "50i 25 36 56 74 94 101 115 153 185 212 261 277 291 338 396 452 513 871 995 1065 1093 1133 1198 1377 1405 1409 1419 1431 1438 2922 2925 2997 2998 3020 3024", "structure_Å": "C1 0.00 0.00 2.26; H2 0.21 0.19 3.32; H3 -0.01 0.96 1.72; H4 -0.98 -0.49 2.15; N5 1.05 -0.89 1.70; C6 1.12 -2.10 2.54; H7 0.14 -2.61 2.53; H8 1.38 -1.82 3.57; H9 1.88 -2.79 2.16; Si10 2.69 -0.02 1.25; I11 3.08 1.50 3.20; I12 4.85 -2.22 2.24; Si(s) 0.85 -1.20 -0.32; Nb(s) 3.22 -0.07 -1.16; Nb(s) 4.60 -2.99 -0.65; Si(s) 5.56 -0.54 0.01"}}, "run_times": ["a search for a fragment's poses with the learned potential PET-MAD (99 atoms): 677 s on 16 vCPUs (AMD EPYC).", "a search for a step's saddles with the learned potential PET-MAD (99 atoms): 736 s on 16 vCPUs (Intel Xeon).", "rev-vdW-DF2 search for a saddle and its ends in our DFT code, with the learned potential PET-MAD choosing the steps, 2 runs (99 atoms): 432 to 1,210 s each on 16 vCPUs (AMD EPYC, Intel Xeon).", "rev-vdW-DF2 relaxation of a slab in our DFT code (87 atoms): 33 s on 16 vCPUs (AMD EPYC).", "rev-vdW-DF2 single point on a slab in our DFT code, with a search for lower electronic states, 3 runs (87 to 99 atoms): 16 to 219 s each on 16 vCPUs (AMD EPYC).", "r²SCAN+rVV10 single point on a slab in our DFT code, with a search for lower electronic states, 2 runs (87 to 99 atoms): 89 to 286 s each on 16 vCPUs (AMD EPYC, Intel Xeon).", "optB88-vdW single point on a slab in our DFT code, with a search for lower electronic states, 2 runs (87 to 99 atoms): 48 to 52 s each on 16 vCPUs (AMD EPYC).", "RPBE single point on a slab in our DFT code, with a search for lower electronic states, 2 runs (87 to 99 atoms): 24 to 38 s each on 16 vCPUs (AMD EPYC).", "searches for saddles and their ends with a learned potential, and not DFT (99 atoms): 9 s on one shared H100.", "rev-vdW-DF2 force constants of an adsorbate by finite differences in our DFT code, 2 runs (99 atoms): 620 to 989 s each on 16 vCPUs (AMD EPYC, Intel Xeon)."]}